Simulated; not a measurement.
{"series": "On HfF₄(100), one Hf atom takes one SCH₃ after another", "what_changes": "their number", "about": "These values are gathered from the members' own records, and the series may have further members that aren't given here. A pair of members is compared in the methods that have both. The methods disagree on it if two put it in opposite orders, each by more than any stated margin, and it's otherwise too close to tell if one is within that margin. Signs are counted likewise. A percentage is null where the mean size is within the margin. Agreement between methods doesn't show that they're right.", "quantities": [{"quantity": "the energy to take up the last ligand from its acid, in eV", "methods_and_checks": ["A model of a step in thermal atomic layer etching. Materials and reagents are varied systematically, so this pair needn't be a known or workable etch. Each value is the energy of its equation's right side less the left, so a large positive one is a very unfavourable step. What isn't in square brackets is a gas. Each gas is the one written molecule, though some would condense or form dimers, as those of Al and Ga do strongly. Plane-wave PAW DFT, with no zero-point terms. Learned potentials proposed the structures, r²SCAN+rVV10 converged them, and any other method is a single point on those. RPBE has no dispersion term, so can put a state that dispersion binds, as it does a large adsorbed molecule, far too high. This sort missed our check against the temperatures at which chlorosilanes and TiCl₄ begin to etch fluoride powders, which tests only an order. Over 17 cases, the energy of an atom's whole removal from one flat face in r²SCAN+rVV10 put 28 of 38 like pairs (74%) in the measured order, where the mark was 75% and chance gives 50%. Those cases rest on seven slabs, and no other ligand or sort of surface was tested. With two or more ligands on the atom, one search alone can miss a far lower form. "], "members": [{"member": "1", "note": "[surface] + CH₃SH → [Hf with 1 SCH₃] + HF.", "r²SCAN+rVV10": 0.58, "HSE06-D3(BJ)": 0.42, "rev-vdW-DF2": 0.57, "RPBE": 0.88, "ωB97M-V": 0.63}, {"member": "2", "note": "[Hf with 1 SCH₃] + CH₃SH → [Hf with 2 SCH₃] + HF. By a learned potential, the surface with 2 SCH₃ on its Hf atom and 2 F fewer is metastable by about 0.3 eV.", "r²SCAN+rVV10": 0.7, "HSE06-D3(BJ)": 0.57, "rev-vdW-DF2": 0.75, "ωB97M-V": 0.68}, {"member": "3", "note": "[Hf with 2 SCH₃] + CH₃SH → [Hf with 3 SCH₃] + HF. By a learned potential, the surface with 3 SCH₃ on its Hf atom and 3 F fewer is metastable by about 0.3 eV.", "r²SCAN+rVV10": 0.96, "HSE06-D3(BJ)": 0.78, "rev-vdW-DF2": 0.94, "RPBE": 1.33, "ωB97M-V": 0.94}, {"member": "4", "note": "[Hf with 3 SCH₃] + CH₃SH → [Hf with 4 SCH₃] + HF. By a learned potential, the surface with 4 SCH₃ on its Hf atom and 4 F fewer is metastable by about 0.7 eV.", "r²SCAN+rVV10": 1.14, "HSE06-D3(BJ)": 0.95, "rev-vdW-DF2": 1.06, "RPBE": 1.75, "ωB97M-V": 1.17}]}, {"quantity": "the energy for the atom to leave with its ligands, in eV", "methods_and_checks": ["A model of a step in thermal atomic layer etching. Materials and reagents are varied systematically, so this pair needn't be a known or workable etch. Each value is the energy of its equation's right side less the left, so a large positive one is a very unfavourable step. What isn't in square brackets is a gas. Each gas is the one written molecule, though some would condense or form dimers, as those of Al and Ga do strongly. Plane-wave PAW DFT, with no zero-point terms. Learned potentials proposed the structures, r²SCAN+rVV10 converged them, and any other method is a single point on those. RPBE has no dispersion term, so can put a state that dispersion binds, as it does a large adsorbed molecule, far too high. This sort missed our check against the temperatures at which chlorosilanes and TiCl₄ begin to etch fluoride powders, which tests only an order. Over 17 cases, the energy of an atom's whole removal from one flat face in r²SCAN+rVV10 put 28 of 38 like pairs (74%) in the measured order, where the mark was 75% and chance gives 50%. Those cases rest on seven slabs, and no other ligand or sort of surface was tested. With two or more ligands on the atom, one search alone can miss a far lower form. "], "members": [{"member": "1", "note": "[Hf with 1 SCH₃] → [vacancy] + HfF₃(SCH₃).", "r²SCAN+rVV10": 3.99, "HSE06-D3(BJ)": 3.66, "rev-vdW-DF2": 3.05, "RPBE": 0.92, "ωB97M-V": 4.0}, {"member": "2", "note": "[Hf with 2 SCH₃] → [vacancy] + HfF₂(SCH₃)₂. By a learned potential, the surface with 2 SCH₃ on its Hf atom and 2 F fewer is metastable by about 0.3 eV.", "r²SCAN+rVV10": 4.2, "HSE06-D3(BJ)": 3.91, "rev-vdW-DF2": 3.21, "ωB97M-V": 4.25}, {"member": "3", "note": "[Hf with 3 SCH₃] → [vacancy] + HfF(SCH₃)₃. By a learned potential, the surface with 3 SCH₃ on its Hf atom and 3 F fewer is metastable by about 0.3 eV.", "r²SCAN+rVV10": 4.11, "HSE06-D3(BJ)": 3.92, "rev-vdW-DF2": 3.14, "RPBE": 0.31, "ωB97M-V": 4.23}, {"member": "4", "note": "[Hf with 4 SCH₃] → [vacancy] + Hf(SCH₃)₄. By a learned potential, the surface with 4 SCH₃ on its Hf atom and 4 F fewer is metastable by about 0.7 eV.", "r²SCAN+rVV10": 3.88, "HSE06-D3(BJ)": 3.75, "rev-vdW-DF2": 2.96, "RPBE": -0.44, "ωB97M-V": 3.98}]}, {"quantity": "the energy of the whole removal from this site, in eV", "methods_and_checks": ["A model of a step in thermal atomic layer etching. Materials and reagents are varied systematically, so this pair needn't be a known or workable etch. Each value is the energy of its equation's right side less the left, so a large positive one is a very unfavourable step. What isn't in square brackets is a gas. Each gas is the one written molecule, though some would condense or form dimers, as those of Al and Ga do strongly. Plane-wave PAW DFT, with no zero-point terms. Learned potentials proposed the structures, r²SCAN+rVV10 converged them, and any other method is a single point on those. RPBE has no dispersion term, so can put a state that dispersion binds, as it does a large adsorbed molecule, far too high. This sort missed our check against the temperatures at which chlorosilanes and TiCl₄ begin to etch fluoride powders, which tests only an order. Over 17 cases, the energy of an atom's whole removal from one flat face in r²SCAN+rVV10 put 28 of 38 like pairs (74%) in the measured order, where the mark was 75% and chance gives 50%. Those cases rest on seven slabs, and no other ligand or sort of surface was tested. With two or more ligands on the atom, one search alone can miss a far lower form. "], "members": [{"member": "1", "note": "[surface] + CH₃SH → [vacancy] + HfF₃(SCH₃) + HF.", "r²SCAN+rVV10": 4.57, "HSE06-D3(BJ)": 4.09, "rev-vdW-DF2": 3.62, "RPBE": 1.8, "ωB97M-V": 4.63}, {"member": "2", "note": "[surface] + 2 CH₃SH → [vacancy] + HfF₂(SCH₃)₂ + 2 HF.", "r²SCAN+rVV10": 5.48, "HSE06-D3(BJ)": 4.91, "rev-vdW-DF2": 4.53, "RPBE": 2.79, "ωB97M-V": 5.56}, {"member": "3", "note": "[surface] + 3 CH₃SH → [vacancy] + HfF(SCH₃)₃ + 3 HF.", "r²SCAN+rVV10": 6.36, "HSE06-D3(BJ)": 5.69, "rev-vdW-DF2": 5.4, "RPBE": 3.77, "ωB97M-V": 6.48}, {"member": "4", "note": "[surface] + 4 CH₃SH → [vacancy] + Hf(SCH₃)₄ + 4 HF.", "r²SCAN+rVV10": 7.27, "HSE06-D3(BJ)": 6.47, "rev-vdW-DF2": 6.27, "RPBE": 4.78, "ωB97M-V": 7.39}], "agreement": {"margin": 0.03, "all methods but RPBE": {"on_each_member's_sign": {"agree": 4, "disagree": 0}, "on_each_pair's_order": {"agree": 6, "disagree": 0}}, "all methods": {"on_each_member's_sign": {"agree": 4, "disagree": 0}, "on_each_pair's_order": {"agree": 6, "disagree": 0}}, "HSE06-D3(BJ) against r²SCAN+rVV10": {"on_each_member's_sign": {"agree": 4, "disagree": 0}, "on_each_pair's_order": {"agree": 6, "disagree": 0}, "mean_difference": -0.63, "mean_absolute_difference_as_percent_of_the_mean_size": 10.6, "mean_absolute_difference_in_changes_between_members_as_percent_of_their_mean_size": 11.8}, "rev-vdW-DF2 against r²SCAN+rVV10": {"on_each_member's_sign": {"agree": 4, "disagree": 0}, "on_each_pair's_order": {"agree": 6, "disagree": 0}, "mean_difference": -0.965, "mean_absolute_difference_as_percent_of_the_mean_size": 16.3, "mean_absolute_difference_in_changes_between_members_as_percent_of_their_mean_size": 1.8}, "ωB97M-V against r²SCAN+rVV10": {"on_each_member's_sign": {"agree": 4, "disagree": 0}, "on_each_pair's_order": {"agree": 6, "disagree": 0}, "mean_difference": 0.095, "mean_absolute_difference_as_percent_of_the_mean_size": 1.6, "mean_absolute_difference_in_changes_between_members_as_percent_of_their_mean_size": 2.4}, "RPBE against r²SCAN+rVV10": {"on_each_member's_sign": {"agree": 4, "disagree": 0}, "on_each_pair's_order": {"agree": 6, "disagree": 0}, "mean_difference": -2.64, "mean_absolute_difference_as_percent_of_the_mean_size": 44.5, "mean_absolute_difference_in_changes_between_members_as_percent_of_their_mean_size": 10.5}}}, {"quantity": "the energy of the whole removal from the bulk crystal, in eV", "methods_and_checks": ["A model of a step in thermal atomic layer etching. Materials and reagents are varied systematically, so this pair needn't be a known or workable etch. Each value is the energy of its equation's right side less the left, so a large positive one is a very unfavourable step. What isn't in square brackets is a gas. Each gas is the one written molecule, though some would condense or form dimers, as those of Al and Ga do strongly. Plane-wave PAW DFT, with no zero-point terms. Learned potentials proposed the structures, r²SCAN+rVV10 converged them, and any other method is a single point on those. RPBE has no dispersion term, so can put a state that dispersion binds, as it does a large adsorbed molecule, far too high. This sort missed our check against the temperatures at which chlorosilanes and TiCl₄ begin to etch fluoride powders, which tests only an order. Over 17 cases, the energy of an atom's whole removal from one flat face in r²SCAN+rVV10 put 28 of 38 like pairs (74%) in the measured order, where the mark was 75% and chance gives 50%. Those cases rest on seven slabs, and no other ligand or sort of surface was tested. With two or more ligands on the atom, one search alone can miss a far lower form. "], "members": [{"member": "1", "note": "[Hf's share of the crystal] + CH₃SH → HfF₃(SCH₃) + HF.", "r²SCAN+rVV10": 3.65, "HSE06-D3(BJ)": 3.24, "rev-vdW-DF2": 2.91, "RPBE": 1.48, "ωB97M-V": 3.72}, {"member": "2", "note": "[Hf's share of the crystal] + 2 CH₃SH → HfF₂(SCH₃)₂ + 2 HF.", "r²SCAN+rVV10": 4.56, "HSE06-D3(BJ)": 4.06, "rev-vdW-DF2": 3.82, "RPBE": 2.47, "ωB97M-V": 4.65}, {"member": "3", "note": "[Hf's share of the crystal] + 3 CH₃SH → HfF(SCH₃)₃ + 3 HF.", "r²SCAN+rVV10": 5.44, "HSE06-D3(BJ)": 4.85, "rev-vdW-DF2": 4.68, "RPBE": 3.45, "ωB97M-V": 5.56}, {"member": "4", "note": "[Hf's share of the crystal] + 4 CH₃SH → Hf(SCH₃)₄ + 4 HF.", "r²SCAN+rVV10": 6.35, "HSE06-D3(BJ)": 5.62, "rev-vdW-DF2": 5.56, "RPBE": 4.46, "ωB97M-V": 6.48}], "agreement": {"margin": 0.03, "all methods but RPBE": {"on_each_member's_sign": {"agree": 4, "disagree": 0}, "on_each_pair's_order": {"agree": 6, "disagree": 0}}, "all methods": {"on_each_member's_sign": {"agree": 4, "disagree": 0}, "on_each_pair's_order": {"agree": 6, "disagree": 0}}, "HSE06-D3(BJ) against r²SCAN+rVV10": {"on_each_member's_sign": {"agree": 4, "disagree": 0}, "on_each_pair's_order": {"agree": 6, "disagree": 0}, "mean_difference": -0.557, "mean_absolute_difference_as_percent_of_the_mean_size": 11.2, "mean_absolute_difference_in_changes_between_members_as_percent_of_their_mean_size": 11.7}, "rev-vdW-DF2 against r²SCAN+rVV10": {"on_each_member's_sign": {"agree": 4, "disagree": 0}, "on_each_pair's_order": {"agree": 6, "disagree": 0}, "mean_difference": -0.758, "mean_absolute_difference_as_percent_of_the_mean_size": 15.2, "mean_absolute_difference_in_changes_between_members_as_percent_of_their_mean_size": 1.9}, "ωB97M-V against r²SCAN+rVV10": {"on_each_member's_sign": {"agree": 4, "disagree": 0}, "on_each_pair's_order": {"agree": 6, "disagree": 0}, "mean_difference": 0.103, "mean_absolute_difference_as_percent_of_the_mean_size": 2.1, "mean_absolute_difference_in_changes_between_members_as_percent_of_their_mean_size": 2.3}, "RPBE against r²SCAN+rVV10": {"on_each_member's_sign": {"agree": 4, "disagree": 0}, "on_each_pair's_order": {"agree": 6, "disagree": 0}, "mean_difference": -2.03, "mean_absolute_difference_as_percent_of_the_mean_size": 40.7, "mean_absolute_difference_in_changes_between_members_as_percent_of_their_mean_size": 10.5}}}]}